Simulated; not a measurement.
{"formula": "Cu2SiS3", "space_group": "Cc", "property": "refractive index and optical absorption", "method": {"name": "r²SCAN by independent particles, moved to HSE06's gap, without excitons, local fields, phonons or spin–orbit coupling", "program": "dft", "known_error": "In our tests on 54 crystals with direct gaps over 1.2 eV, it missed the refractive index measured below the gap by 3% on average, while Abbe numbers were about a quarter too high, and absorption near the edge was often only half the measured."}, "notes": ["The onsets share the error of HSE06's gap. In our tests on 80 compounds of Cu or Ag, HSE06 missed the measured gap by 0.35 eV on average, and was usually too narrow.", "The remaining notes are on the crystal's structure and ground state.", "A crystal with this formula and space group has been made, but this one began from another, predicted structure, and needn't have the same arrangement of atoms.", "r²SCAN puts Cu's and Ag's filled d levels too high, so such a compound's gap is typically 0.6 to 1.1 eV too narrow, and can close."], "caution": "The crystal's structure or ground state is in some doubt; see the notes after the results.", "values": {"refractive_index_at_long_wavelengths": 2.71, "electronic_permittivity": 7.33, "refractive_index_at_589_nm": 3.04, "refractive_index_at_589_nm_by_polarisation": {"at 17° from c": 2.93, "along b": 3.07, "at 47° from a": 3.1}, "birefringence_at_long_wavelengths": 0.1, "birefringence_at_589_nm": 0.172, "abbe_number": null, "onset_of_direct_absorption_at_1_per_μm_eV": 1.86, "onset_above_band_gap_eV": 0.1, "onset_of_direct_absorption_at_10_per_μm_eV": 2.85, "direct_absorption_at_589_nm_per_μm": 4.2, "efficiency_of_an_ideal_solar_cell_0.5_μm_thick_by_direct_absorption_percent": 23.9}, "structure": {"cell": {"a": 10.975, "b": 6.319, "c": 7.01, "beta": 120.54}, "sites": [["Cu", "4a", 0, 0.0807, 0], ["Cu", "4a", 0.1671, 0.4139, 0.5263], ["Si", "4a", 0.3163, 0.0831, 0.9914], ["S", "4a", 0.1274, 0.0865, 0.3744], ["S", "4a", 0.2924, 0.4044, 0.9005], ["S", "4a", 0.4456, 0.0746, 0.3682]], "relaxed_in": "r²SCAN", "starting_structure": "a calculated one from the Alexandria database"}, "ground_state": {"method": "r²SCAN", "program": "dft", "energy_above_hull_meV_per_atom": 22, "magnetic_order": "none"}, "notes_on_the_results": {"notes": ["Every transition is moved up by 0.76 eV, which makes the least direct gap 1.83 eV, as in HSE06. The band gap in HSE06 is 1.76 eV, and without phonons nothing is absorbed between the two.", "The transition across r²SCAN's least direct gap, at Γ, is weak: its Kane energy 2|p|²/m is 0.90 eV, as a mean over polarisations. The first transition at that point whose mean Kane energy is 1 eV or more lies 1.88 eV higher.", "Some polarisation reaches 1 per μm at 1.83 eV, and at 2.10 eV all of them do, a spread of 0.27 eV. The first polarisation lies at 10° from c and the last at 9° from a, 78° apart.", "Up to 9 eV, the mean ε₂, smoothed, has a peak of 9.5 at 4.9 eV.", "Light of 589 nm lies above the direct gap, so the index there is the real part of a complex one, which we haven't tested and which can change fast with the wavelength. The mean index doesn't rise from 656 nm to 486, where it is 3.04 and 2.93, so it has no Abbe number.", "Sunlight (AM1.5G) offers 20.9 mA/cm² above the band gap of 1.76 eV, of which a film 500 nm thick on a mirror, with no reflection at its front, absorbs 17.9 by direct transitions. With only the radiative loss of a perfect absorber with that gap, a film's efficiency would be 23.9%.", "The remaining notes are on the crystal's structure and ground state.", "Another structure of this formula, one from the Materials Project in space group Cc too but with its atoms arranged differently, lies 16 meV per atom below the crystal."]}, "run_times": {"this_property": ["HSE06 single point with band energies (12 atoms, 75 k-points, bands at 7 k-points): 45 s on 16 vCPUs (AMD EPYC).", "r²SCAN single point with independent-particle optics, 2 runs (12 atoms, 144 k-points): 23 s (1 k-point for the optics, 17 empty bands) and 4.9 min (43 empty bands) on 4 vCPUs (AMD EPYC).", "Together these used 33 vCPU-minutes."]}}